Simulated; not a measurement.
{"series": "Ions by the loss of H from SiHₙ(NCO), in the gas", "what_changes": "the number of H ligands, n", "about": "These values are gathered from the members' own records, and the series may have further members that aren't given here. A pair of members is compared in the methods that have both. The methods disagree on it if two put it in opposite orders, each by more than any stated margin, and it's otherwise too close to tell if one is within that margin. Signs are counted likewise. A percentage is null where the mean size is within the margin. Agreement between methods doesn't show that they're right.", "quantities": [{"quantity": "the threshold at 0 K of dissociative attachment, with the electron on what is lost, in eV", "methods_and_checks": ["A threshold is the least energy that an electron has to bring for the parts at rest, with no barrier or resonance calculated, and a negative one means that the step gives out energy. Single points in PySCF, in a triple-zeta basis with diffuse functions (quadruple zeta for CCSD(T)), on ωB97X-D3(BJ) structures, with a shared spin–orbit shift and, unless the value is vertical, zero-point energy. A member may never have been made. Each ion has the lowest form that any start reached. Other isomers weren't searched for, and may lie lower. Thresholds of attachment aren't checked against measurements."], "members": [{"member": "e⁻ + SiH(NCO) → Si(NCO) + H⁻", "ωB97M-V": 2.37, "PBE0-D3(BJ)": 2.35, "r²SCAN-D4": 2.27, "B2GP-PLYP-D3(BJ)": 2.51, "CCSD(T)": 2.4}, {"member": "e⁻ + SiH2(NCO) → SiH(NCO) + H⁻", "ωB97M-V": 1.64, "PBE0-D3(BJ)": 2.02, "r²SCAN-D4": 2.08, "B2GP-PLYP-D3(BJ)": 2.03, "CCSD(T)": 1.79}, {"member": "e⁻ + SiH3(NCO) → SiH2(NCO) + H⁻", "ωB97M-V": 3.17, "PBE0-D3(BJ)": 3.11, "r²SCAN-D4": 3.02, "B2GP-PLYP-D3(BJ)": 3.32, "CCSD(T)": 3.2}], "agreement": {"margin": 0.05, "all methods": {"on_each_member's_sign": {"agree": 3, "disagree": 0}, "on_each_pair's_order": {"agree": 3, "disagree": 0}}, "PBE0-D3(BJ) against ωB97M-V": {"on_each_member's_sign": {"agree": 3, "disagree": 0}, "on_each_pair's_order": {"agree": 3, "disagree": 0}, "mean_difference": 0.1, "mean_absolute_difference_as_percent_of_the_mean_size": 6.4, "mean_absolute_difference_in_changes_between_members_as_percent_of_their_mean_size": 28.8}, "r²SCAN-D4 against ωB97M-V": {"on_each_member's_sign": {"agree": 3, "disagree": 0}, "on_each_pair's_order": {"agree": 3, "disagree": 0}, "mean_difference": 0.0633, "mean_absolute_difference_as_percent_of_the_mean_size": 9.6, "mean_absolute_difference_in_changes_between_members_as_percent_of_their_mean_size": 38.6}, "B2GP-PLYP-D3(BJ) against ωB97M-V": {"on_each_member's_sign": {"agree": 3, "disagree": 0}, "on_each_pair's_order": {"agree": 3, "disagree": 0}, "mean_difference": 0.227, "mean_absolute_difference_as_percent_of_the_mean_size": 9.5, "mean_absolute_difference_in_changes_between_members_as_percent_of_their_mean_size": 16.3}, "CCSD(T) against ωB97M-V": {"on_each_member's_sign": {"agree": 3, "disagree": 0}, "on_each_pair's_order": {"agree": 3, "disagree": 0}, "mean_difference": 0.07, "mean_absolute_difference_as_percent_of_the_mean_size": 2.9, "mean_absolute_difference_in_changes_between_members_as_percent_of_their_mean_size": 7.8}}}, {"quantity": "the threshold at 0 K of dissociative ionisation, in eV", "methods_and_checks": ["A threshold is the least energy that an electron has to bring for the parts at rest, with no barrier or resonance calculated, and a negative one means that the step gives out energy. Single points in PySCF, in a triple-zeta basis with diffuse functions (quadruple zeta for CCSD(T)), on ωB97X-D3(BJ) structures, with a shared spin–orbit shift and, unless the value is vertical, zero-point energy. A member may never have been made. Each ion has the lowest form that any start reached. Other isomers weren't searched for, and may lie lower. The check that follows covers only the members that are marked as within it. On 16 measured thresholds of dissociative ionisation (of halomethanes, three hydrides and three carbonyls), ωB97M-V is off by a mean of 0.25 eV (2.1%), which passes the limit of 3% that was set beforehand, as do its trends."], "members": [{"member": "e⁻ + SiH(NCO) → Si(NCO)⁺ + H + 2 e⁻", "ωB97M-V": 9.86, "PBE0-D3(BJ)": 9.99, "r²SCAN-D4": 10.05, "B2GP-PLYP-D3(BJ)": 9.88, "CCSD(T)": 10.02}, {"member": "e⁻ + SiH2(NCO) → SiH(NCO)⁺ + H + 2 e⁻", "ωB97M-V": 11.19, "PBE0-D3(BJ)": 11.28, "r²SCAN-D4": 11.33, "B2GP-PLYP-D3(BJ)": 11.22, "CCSD(T)": 11.36}, {"member": "e⁻ + SiH3(NCO) → SiH2(NCO)⁺ + H + 2 e⁻", "ωB97M-V": 11.37, "PBE0-D3(BJ)": 11.38, "r²SCAN-D4": 11.44, "B2GP-PLYP-D3(BJ)": 11.35, "CCSD(T)": 11.49}], "agreement": {"margin": 0.05, "all methods": {"on_each_member's_sign": {"agree": 3, "disagree": 0}, "on_each_pair's_order": {"agree": 3, "disagree": 0}}, "PBE0-D3(BJ) against ωB97M-V": {"on_each_member's_sign": {"agree": 3, "disagree": 0}, "on_each_pair's_order": {"agree": 3, "disagree": 0}, "mean_difference": 0.0767, "mean_absolute_difference_as_percent_of_the_mean_size": 0.7, "mean_absolute_difference_in_changes_between_members_as_percent_of_their_mean_size": 7.9}, "r²SCAN-D4 against ωB97M-V": {"on_each_member's_sign": {"agree": 3, "disagree": 0}, "on_each_pair's_order": {"agree": 3, "disagree": 0}, "mean_difference": 0.133, "mean_absolute_difference_as_percent_of_the_mean_size": 1.2, "mean_absolute_difference_in_changes_between_members_as_percent_of_their_mean_size": 7.9}, "B2GP-PLYP-D3(BJ) against ωB97M-V": {"on_each_member's_sign": {"agree": 3, "disagree": 0}, "on_each_pair's_order": {"agree": 3, "disagree": 0}, "mean_difference": 0.01, "mean_absolute_difference_as_percent_of_the_mean_size": 0.2, "mean_absolute_difference_in_changes_between_members_as_percent_of_their_mean_size": 3.3}, "CCSD(T) against ωB97M-V": {"on_each_member's_sign": {"agree": 3, "disagree": 0}, "on_each_pair's_order": {"agree": 3, "disagree": 0}, "mean_difference": 0.15, "mean_absolute_difference_as_percent_of_the_mean_size": 1.4, "mean_absolute_difference_in_changes_between_members_as_percent_of_their_mean_size": 3.3}}}, {"quantity": "the threshold at 0 K of dissociative attachment, with the electron on what remains, in eV", "methods_and_checks": ["A threshold is the least energy that an electron has to bring for the parts at rest, with no barrier or resonance calculated, and a negative one means that the step gives out energy. Single points in PySCF, in a triple-zeta basis with diffuse functions (quadruple zeta for CCSD(T)), on ωB97X-D3(BJ) structures, with a shared spin–orbit shift and, unless the value is vertical, zero-point energy. A member may never have been made. Each ion has the lowest form that any start reached. Other isomers weren't searched for, and may lie lower. Thresholds of attachment aren't checked against measurements."], "members": [{"member": "e⁻ + SiH(NCO) → Si(NCO)⁻ + H", "ωB97M-V": 1.98, "PBE0-D3(BJ)": 1.59, "r²SCAN-D4": 1.56, "B2GP-PLYP-D3(BJ)": 1.8, "CCSD(T)": 1.82}, {"member": "e⁻ + SiH2(NCO) → SiH(NCO)⁻ + H", "ωB97M-V": 1.31, "PBE0-D3(BJ)": 1.28, "r²SCAN-D4": 1.36, "B2GP-PLYP-D3(BJ)": 1.36, "CCSD(T)": 1.29}, {"member": "e⁻ + SiH3(NCO) → SiH2(NCO)⁻ + H", "ωB97M-V": 1.98, "PBE0-D3(BJ)": 1.92, "r²SCAN-D4": 2.0, "B2GP-PLYP-D3(BJ)": 2.05, "CCSD(T)": 2.0}], "agreement": {"margin": 0.05, "all methods": {"on_each_member's_sign": {"agree": 3, "disagree": 0}, "on_each_pair's_order": {"agree": 2, "disagree": 0, "too_close_to_tell": 1}}, "PBE0-D3(BJ) against ωB97M-V": {"on_each_member's_sign": {"agree": 3, "disagree": 0}, "on_each_pair's_order": {"agree": 2, "disagree": 0, "too_close_to_tell": 1}, "mean_difference": -0.16, "mean_absolute_difference_as_percent_of_the_mean_size": 9.1, "mean_absolute_difference_in_changes_between_members_as_percent_of_their_mean_size": 53.7}, "r²SCAN-D4 against ωB97M-V": {"on_each_member's_sign": {"agree": 3, "disagree": 0}, "on_each_pair's_order": {"agree": 2, "disagree": 0, "too_close_to_tell": 1}, "mean_difference": -0.117, "mean_absolute_difference_as_percent_of_the_mean_size": 9.3, "mean_absolute_difference_in_changes_between_members_as_percent_of_their_mean_size": 70.1}, "B2GP-PLYP-D3(BJ) against ωB97M-V": {"on_each_member's_sign": {"agree": 3, "disagree": 0}, "on_each_pair's_order": {"agree": 2, "disagree": 0, "too_close_to_tell": 1}, "mean_difference": -0.02, "mean_absolute_difference_as_percent_of_the_mean_size": 5.7, "mean_absolute_difference_in_changes_between_members_as_percent_of_their_mean_size": 37.3}, "CCSD(T) against ωB97M-V": {"on_each_member's_sign": {"agree": 3, "disagree": 0}, "on_each_pair's_order": {"agree": 2, "disagree": 0, "too_close_to_tell": 1}, "mean_difference": -0.0533, "mean_absolute_difference_as_percent_of_the_mean_size": 3.8, "mean_absolute_difference_in_changes_between_members_as_percent_of_their_mean_size": 26.9}}}]}